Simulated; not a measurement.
{"formula": "InAlP2", "space_group": "P-4m2", "property": "a dopant's or impurity's charge states, levels and formation energy", "of": {"defect": "interstitial Ag"}, "series": ["Guests between the atoms in InAlP2 (P-4m2)", "Ag between the atoms in different crystals"], "results": {"r²SCAN": {"method": {"name": "r²SCAN supercell at one k-point, searched from several starting structures in PBEsol, corrected for its size, and set against HSE06's band edges, with the energies of the states that are stable or nearly so from a larger supercell of 96 atoms", "program": "VASP 6.6.1 for the supercells and the alignment of the band edges, and our DFT code for the host's permittivities, gap in HSE06 and competing phases, with our own scripts for the search, the relaxations and the size correction", "known_error": "As it's run here, against 10 measured levels of interstitials (all in Si or Ge), this method was 0.08 eV off on average, or 7% of the gap (18% at worst), where guessing mid-gap is 27% off. Any that it didn't find in the gap (2) count as at its edge. That passed our mark. As it's run here, against 33 measured levels of 4d and 5d metals on a site (21 in Si or Ge), this method was 0.18 eV off on average, or 14% of the gap (35% at worst), and mostly too high, where guessing mid-gap is 26% off. Any that it didn't find in the gap (5) count as at its edge. That passed our mark. The tests of the method as it's run here weren't blind: the calculation, and our rules for which values count, were refined after results on those cases had been seen, though nothing was fitted to them. Formation energies were checked only for 8 interstitial 3d metals in Si, and were 0.43 eV (16%) from measured ones on average, and mostly too low.", "formation_energies": "They are VASP's, all lowered by 0.02 eV, which is our DFT code's difference from it on single points at a charge of +1, each with its own elements. That is because VASP's PAW files here are lighter."}, "values": {"host_band_gap_in_HSE06_eV": 2.27, "stable_charges": [1, -1], "further_charges_may_be_stable": true, "transition_levels": [{"charges": "+1/-1", "above_valence_band_eV": 2.14, "below_conduction_band_eV": 0.12}], "formation_energy_with_fermi_level_at_valence_band_top_eV": {"+2": 1.6, "+1": 0.65, "-1": 4.93}, "formation_energy_with_fermi_level_in_mid_gap_eV": 1.78, "growth_for_these_energies": {"favours_the_defect": "most", "chemical_potentials_from_elements_at_0_K_eV": {"Ag": 0.0}, "in_equilibrium_with": ["elemental Ag"]}}, "bader_charges": {"method": "Bader's partition of r²SCAN's density in our DFT code, on VASP's structures and spins, in units of e. They are usually much smaller than formal charges.", "by_the_cell's_charge": {"+1": {"guest": 0.14, "nearest_neighbours": [{"element": "In", "count": 4, "mean_charge": 0.97, "in_the_perfect_crystal": 0.97}, {"element": "Al", "count": 2, "mean_charge": 2.2, "in_the_perfect_crystal": 2.2}, {"element": "P", "count": 4, "mean_charge": -1.52, "in_the_perfect_crystal": -1.58}]}, "−1": {"guest": 0.0, "nearest_neighbours": [{"element": "In", "count": 1, "mean_charge": 0.43, "in_the_perfect_crystal": 0.97}, {"element": "P", "count": 2, "mean_charge": -1.54, "in_the_perfect_crystal": -1.58}]}}}, "second_code": {"method": "Our DFT code repeated the stable states in r²SCAN as single points on VASP's structures and spins, with its own PAW files and its own energies of the elements. It then searched each for a lower electronic state, with the spin free and the atoms held. The structures, the band edges, any change in a larger supercell and any hydrogen-like estimate are taken from the first calculation, so those aren't checked.", "levels_above_valence_band": {"(+1/−1)": {"VASP_eV": 2.14, "dft_eV": 2.16, "difference_as_percent_of_the_gap": 0.6}}, "formation_energy_from_the_elements_in_mid_gap": {"VASP_eV": 1.8, "dft_eV": 1.78, "difference_as_percent": -1.2}, "search_by_charge": {"+1": "It found no state more than 0.05 eV lower.", "−1": "It found no state more than 0.05 eV lower."}}}, "HSE06": {"method": {"name": "HSE06 supercell at one k-point, with the atoms relaxed from where r²SCAN left them after a search in PBEsol, and corrected for its size, with r²SCAN's changes of energy in a larger supercell of 96 atoms", "program": "Our DFT code, after the semilocal runs in VASP 6.6.1, with our own scripts for the search, the relaxations and the size correction", "known_error": "As it's run here, against 9 measured levels of interstitials (all in Si or Ge), this method was 0.13 eV off on average, or 12% of the gap (28% at worst), where guessing mid-gap is 26% off. Any that it didn't find in the gap (2) count as at its edge. That missed our pass mark, since it lacked over a fifth of the levels. It gave no value for 1 more. As it's run here, against 33 measured levels of 4d and 5d metals on a site (21 in Si or Ge), this method was 0.12 eV off on average, or 10% of the gap (32% at worst), and mostly too high, where guessing mid-gap is 26% off. Any that it didn't find in the gap (6) count as at its edge. That passed our mark. The tests of the method as it's run here weren't blind: the calculation, and our rules for which values count, were refined after results on those cases had been seen, though nothing was fitted to them."}, "values": {"host_band_gap_eV": 2.27, "stable_charges": [1, -1], "further_charges_may_be_stable": true, "transition_levels": [{"charges": "+1/-1", "above_valence_band_eV": 2.17, "below_conduction_band_eV": 0.1}]}}, "DD-RSH-CAM": {"method": {"name": "DD-RSH-CAM supercell at one k-point, with the atoms relaxed from where r²SCAN left them after a search in PBEsol, and corrected for its size, with r²SCAN's changes of energy in a larger supercell of 96 atoms", "program": "Our DFT code, after the semilocal runs in VASP 6.6.1, with our own scripts for the search, the relaxations and the size correction", "known_error": "As it's run here, against 9 measured levels of interstitials (all in Si or Ge), this method was 0.23 eV off on average, or 20% of the gap (54% at worst), and mostly too high, where guessing mid-gap is 26% off. Any that it didn't find in the gap (2) count as at its edge. That missed our pass mark, since it lacked over a fifth of the levels. It gave no value for 1 more. As it's run here, against 31 measured levels of 4d and 5d metals on a site (21 in Si or Ge), this method was 0.17 eV off on average, or 13% of the gap (32% at worst), and mostly too high, where guessing mid-gap is 25% off. Any that it didn't find in the gap (6) count as at its edge. That passed our mark. It gave no value for 2 more. The tests of the method as it's run here weren't blind: the calculation, and our rules for which values count, were refined after results on those cases had been seen, though nothing was fitted to them."}, "values": {"host_band_gap_eV": 2.38, "stable_charges": [1, -1], "further_charges_may_be_stable": true, "transition_levels": [{"charges": "+1/-1", "above_valence_band_eV": 2.28, "below_conduction_band_eV": 0.1}]}}}, "agreement": "The functionals r²SCAN, HSE06 and DD-RSH-CAM agree that this defect can turn positive (a donor level) or negative (an acceptor level), and that it is stable at a charge of +1 and −1. A level counts here however deep it is, and needn't dope the crystal. Further charges may be stable in each. The one level that can be compared is (+1/−1): r²SCAN, HSE06 and DD-RSH-CAM put it 94%, 96% and 96% of the way up their gaps, and differ by 2% of the gap. These results aren't independent: the hybrids start from r²SCAN's structures and spins, or from each other's, and try no other charge, and r²SCAN takes HSE06's band edges.", "formation_energy_from_the_elements_in_mid_gap": {"about": "The guest comes from its element at 0 K, and any atom that it replaces returns to its own, so no compound limits their chemical potentials. The Fermi level is in the middle of HSE06's gap, and each method has its own lowest charge there. The elements have r²SCAN's structures and magnetic orders in each method, but for weak moments and moves worth under 0.05 eV, and any change that r²SCAN found in a larger supercell is added in each. Unless it's noted otherwise, the r²SCAN and rev-vdW-DF2 values are VASP's, shifted by our DFT code's difference from it on single points in r²SCAN. The HSE06 value comes from the same code and supercells as its levels, with no dispersion forces. The rev-vdW-DF2 value comes from single points in VASP on r²SCAN's structures and spins, at each charge within 0.5 eV of the lowest in r²SCAN. HSE06's and rev-vdW-DF2's formation energies haven't been checked against measurements.", "r²SCAN": {"program": "VASP, shifted towards our DFT code", "charge": 1, "energy_eV": 1.78}, "HSE06": {"program": "our DFT code", "charge": 1, "energy_eV": 1.7, "by_charge_with_fermi_level_at_valence_band_top_eV": {"+1": 0.57, "−1": 4.91}}, "rev-vdW-DF2": {"program": "VASP, shifted towards our DFT code", "charge": 1, "energy_eV": 1.75}, "agreement": {"on_the_sign": "they agree", "spread_eV": 0.08, "spread_as_percent_of_the_mean_size": 5}}, "explaining_quantities": {"about": "These are for the first supercell, and the charges that came out stable, except those whose energy is only an estimate. Each functional relaxes from the last one's structure, and stops once it's predicted to gain under 8 meV more (16 in r²SCAN, after its first step), so distances may be a few hundredths of an Å off its own minimum, or still the last one's. One k-point can split bonds that should be equal, by as much as 6% for a soft centre in a narrow gap, and so a splitting of that size doesn't show a real distortion. A guest's move off its site may be false too. Orbitals are Kohn–Sham ones at the supercell's one k-point, which misses the band edges, and count from that functional's own valence-band top with no correction for the cell's charge, so they aren't transition levels. The nearest atoms needn't all be bonded.", "host_band_edges_on_r²SCAN's_structure_with_the_mean_potentials_aligned": {"r²SCAN": {"valence_band_top_eV": 0.0, "conduction_band_bottom_eV": 1.92}, "HSE06": {"valence_band_top_eV": -0.27, "conduction_band_bottom_eV": 2.0}}, "host_static_permittivity_in_r²SCAN_principal_values": [10.9, 10.9, 11.0], "r²SCAN": {"moments_and_shares": "within VASP's atomic spheres", "by_charge": {"+1": {"no_atom_moved_in_this_functional": true, "nearest_atoms_Å": {"P": [2.57, 2.58, 2.58, 2.59], "Al": [2.89, 2.93], "In": [2.94, 2.94, 2.94, 2.95]}, "largest_move_of_a_host_atom_Å": 0.11, "the_cell's_moment_μB": 0, "highest_filled_orbital": {"eV": -0.38, "percent_on_the_guest": 4}, "lowest_empty_orbital": {"eV": 2.06, "percent_on_the_guest": 13}}, "-1": {"nearest_atoms_Å": {"P": [2.33, 2.36], "In": [2.72], "Al": [2.95]}, "largest_move_of_a_host_atom_Å": 1.38, "the_cell's_moment_μB": 0, "highest_filled_orbital": {"eV": 1.18, "percent_on_the_guest": 2}, "lowest_empty_orbital": {"eV": 2.21, "percent_on_the_guest": 4}}}}, "HSE06": {"moments_and_shares": "Hirshfeld's and Voronoi's, in our DFT code", "by_charge": {"+1": {"nearest_atoms_Å": {"P": [2.58, 2.59, 2.59, 2.6], "Al": [2.9, 2.93], "In": [2.95, 2.95, 2.95, 2.95]}, "largest_move_of_a_host_atom_Å": 0.11, "the_cell's_moment_μB": 0, "highest_filled_orbital": {"eV": -0.41, "percent_on_the_guest": 2}, "lowest_empty_orbital": {"eV": 2.48, "percent_on_the_guest": 4}}, "-1": {"nearest_atoms_Å": {"P": [2.34, 2.37], "In": [2.73], "Al": [2.98]}, "largest_move_of_a_host_atom_Å": 1.4, "the_cell's_moment_μB": 0, "highest_filled_orbital": {"eV": 1.27, "percent_on_the_guest": 1}, "lowest_empty_orbital": {"eV": 2.61, "percent_on_the_guest": 2}}}}, "DD-RSH-CAM": {"moments_and_shares": "Hirshfeld's and Voronoi's, in our DFT code", "by_charge": {"+1": {"nearest_atoms_Å": {"P": [2.58, 2.59, 2.6, 2.6], "Al": [2.9, 2.93], "In": [2.95, 2.95, 2.95, 2.95]}, "largest_move_of_a_host_atom_Å": 0.12, "the_cell's_moment_μB": 0, "highest_filled_orbital": {"eV": -0.41, "percent_on_the_guest": 2}, "lowest_empty_orbital": {"eV": 2.6, "percent_on_the_guest": 4}}, "-1": {"nearest_atoms_Å": {"P": [2.34, 2.38], "In": [2.73], "Al": [2.98]}, "largest_move_of_a_host_atom_Å": 1.4, "the_cell's_moment_μB": 0, "highest_filled_orbital": {"eV": 1.28, "percent_on_the_guest": 1}, "lowest_empty_orbital": {"eV": 2.73, "percent_on_the_guest": 1}}}}}, "structure": {"host": {"relaxed_in": "r²SCAN", "relaxed_by": "our DFT code", "cell": {"a": 4.016, "c": 5.694}, "sites": [["In", "1a", 0, 0, 0], ["Al", "1c", 0.5, 0.5, 0.5], ["P", "2g", 0, 0.5, 0.2724]], "starting_structure": "a calculated one, made by putting other elements into a structure from the Materials Project or the Crystallography Open Database and relaxing it with the learned potential PET-OMat"}, "defect_in_r²SCAN": {"supercell_vectors_Å": [[-4.016, -8.033, -5.694], [4.016, -8.033, 5.694], [-8.033, 4.016, 5.694]], "the_16_nearest_atoms_from_the_guest_by_charge_Å": {"+1": [["P", -2.04, 0.0, 1.56], ["P", 2.05, 0.0, 1.56], ["P", 0.0, 2.03, -1.6], ["P", 0.0, -2.03, -1.6], ["Al", 0.01, 0.0, 2.89], ["Al", 0.0, 0.0, -2.93], ["In", -2.09, 2.08, -0.02], ["In", -2.08, -2.08, -0.02], ["In", 2.09, -2.07, -0.02], ["In", 2.09, 2.08, -0.02], ["P", 0.01, -2.02, 4.13], ["P", 0.01, 2.01, 4.14], ["P", -2.02, 0.0, -4.18], ["P", 2.02, 0.0, -4.18], ["P", -2.01, 4.04, 1.54], ["P", -2.0, -4.04, 1.54]], "-1": [["P", -2.29, -0.44, -0.13], ["P", 2.31, -0.42, -0.26], ["In", 1.07, -0.44, 2.46], ["Al", 2.06, 1.62, -1.36], ["Al", -2.16, 1.58, -1.32], ["P", -0.06, 1.58, -2.54], ["Al", 2.0, -2.47, -1.32], ["Al", -2.11, -2.45, -1.31], ["P", -0.06, -2.47, -2.55], ["P", -0.07, 1.69, 3.28], ["In", -0.04, 3.51, 1.56], ["P", 2.01, 3.54, 0.05], ["P", -2.04, 3.53, 0.03], ["In", -0.03, -0.45, -4.07], ["P", -0.08, -2.53, 3.27], ["In", 3.93, -0.41, 1.79]]}}}, "notes": {"on all the methods": ["Charges from +3 to −1 were calculated, in a supercell of 48 atoms whose images lie 10.6 Å apart. There, at one mean-value k-point, away from Γ, VASP relaxed 97 defect structures with PBEsol, and then, with r²SCAN, the best at each charge that the defect held. A relaxation stops, often at its first step in the second functional, once it is predicted to gain under 4 meV more in the first or 8 meV in the second (16 after its first step), and that gain is counted. One that runs out of steps may have up to 50 meV left. The size correction (after Kumagai and Oba) uses a static permittivity of 10.9 to 11.0 by axis. Of the structures in PBEsol, 64 began from random places, at charges of +1, 0 and −1, and 14 of these came to no usable end. An earlier best structure at each such charge was also relaxed further in PBEsol, towards a tolerance of 0.2 meV. Where PBEsol left other forms near the best there, the lowest few were relaxed in r²SCAN too. Last, seven in PBEsol began from the best structure of a nearby charge. That stage, with its finds carried to nearby charges, lowered the first supercell's own state by 0.07 eV at 0 and 0.63 eV at −1. Since the first supercell's size can decide between close structures, one more of them, at a charge of −1, was relaxed in r²SCAN in a larger one too. No clearly lower state came of that.", "Only its likeliest places and some random ones were calculated, so a lower one may have been missed.", "A guest that takes a host atom's site, and leaves that atom between the others, can count as this defect too, but the search often misses such forms. The values aren't compared with those of the two as separate defects, which may cost less.", "Only the nearest neighbours are listed, so longer bonds may be left out.", "Every value leaves out spin–orbit coupling, which in r²SCAN narrows the host's gap by 0.05 eV (3%).", "The host was relaxed with its symmetry kept. On a coarser k-mesh that both codes took, VASP's gap with the supercell's PAW files differs from our DFT code's in HSE06 by +0.003 eV (+0.1%), and in DD-RSH-CAM by +0.011 eV (+0.5%).", "DD-RSH-CAM's share of exact exchange comes from the electronic permittivity in r²SCAN, and wasn't made self-consistent. Fitted to the screening in the random-phase approximation on r²SCAN's bands, its inverse range is 1.22 Å⁻¹.", "The search can still miss a lower structure. In 91 settled defects of a random sample, twelve further random starting structures at each charge that they held lowered the least energy at some Fermi level by over 0.1 eV in 11, in r²SCAN's first supercell. The median of those falls was 0.4 eV (17% of the gap), and the largest 1.9 eV. Counting unstable charges too, 27 of 424 states fell by over 0.1 eV. This record's search had one more round than was tested there, and how often that still misses a structure wasn't measured.", "At a charge of 0, the search's last stage replaced its earlier state, for a gain of under 0.5 eV. That earlier state could still be the lower in a larger supercell or a hybrid.", "To scale any error here, 0.1 eV is 4.4% of this crystal's gap in HSE06. The tests and other runs of ours that the methods' notes cite mostly used earlier builds of the programs."], "on r²SCAN": ["Aligned by the mean electrostatic potential, HSE06's valence-band top lies 0.27 eV below r²SCAN's, and its conduction-band bottom 0.08 eV above r²SCAN's, whose gap is 1.92 eV with the supercell's settings. Unless it is said below, a deep level stays put while those edges move, so its depth changes by that edge's shift.", "With r²SCAN, VASP also relaxed the states that are stable or nearly so in a larger supercell, of 96 atoms whose images lie 13.9 Å apart, and corrected them likewise. That changed their energies by −0.05 eV at +1, −0.02 eV at 0 and −0.06 eV at −1. The results include those changes, while the structures are the first cell's. Any other charge takes the change of the nearest one that was repeated. Counting from the valence-band top, the first cell alone gave (+1/−1) at 2.15 eV.", "The level (+1/−1) takes more than one electron at once, but there the charge 0 lies 0.08 eV higher by a hydrogen-like estimate, so near that a negative U isn't shown.", "At a charge of +1, it has 4 P at 2.58 Å, 2 Al at 2.89 to 2.93 Å and 4 In at 2.94 Å. At a charge of −1, it has 2 P at 2.33 to 2.36 Å and 1 In at 2.72 Å, and one In atom has moved 1.4 Å away from it.", "Where Ag has a partly filled d or f shell, its levels are less sure, since r²SCAN misplaces such a shell.", "With the Fermi level at the valence-band top, the formation energy is 2.44 eV at a charge of +3. By these runs that charge is never stable, and in a larger cell the defect may not keep it.", "At a charge of +2, where it isn't stable, the last carriers may be the band's own, which only so small a cell holds near the defect.", "The chemical potentials rest on energies at 0 K in r²SCAN, by our DFT code, of the elements, the host and any competing phases, each relaxed within its symmetry and searched for lower magnetic states in small cells. Those phases were picked from lists of known and predicted crystals by earlier calculations and learned potentials' estimates, so one may have been missed. Unmeasured cells that seem to be only the host with a little of the guest weren't counted."], "on HSE06": ["Our DFT code then relaxed the perfect cell and five of the defect's structures in HSE06, on the same lattice. The perfect cell's atoms hardly moved. The valence-band top and the gap of 2.27 eV are HSE06's by our DFT code for the crystal's own cell, whose atoms were relaxed likewise, but on a k-mesh and with its symmetry kept. That hardly changed the gap.", "At each structure's end our DFT code searched for a lower electronic state, with the net spin free. The atoms were held in that search, so it can miss a state that is lower only once they have moved. For the states that count it found none more than 0.03 eV lower.", "With r²SCAN, VASP also relaxed the states that are stable or nearly so in a larger supercell, of 96 atoms whose images lie 13.9 Å apart, and corrected them likewise. That changed their energies by −0.05 eV at +1, −0.02 eV at 0 and −0.06 eV at −1. HSE06 wasn't run in that cell, and its energies at those charges are given the same changes. Any other charge takes the change of the nearest one that was repeated.", "As the Fermi level rises through the gap, the defect's charge goes from +1 to −1. (+1/−1) lies 2.17 eV above the valence-band top and 0.10 eV below the conduction-band bottom. It takes more than one electron at once, but there the charge 0 lies 0.05 eV higher by a hydrogen-like estimate, so near that a negative U isn't shown.", "Counting from the valence-band top, the study from r²SCAN's energies, in the same gap, has (+1/−1) at 2.14 eV.", "At a charge of +1, it has 4 P at 2.59 Å, 2 Al at 2.90 to 2.93 Å and 4 In at 2.95 Å. At a charge of −1, it has 2 P at 2.34 to 2.37 Å and 1 In at 2.73 Å, and one In atom has moved 1.4 Å away from it.", "The defect's own relaxation in HSE06 gained 0.01 eV at +3, 0.01 eV at +2, 0.01 eV at +1, 0.01 eV at 0 and 0.02 eV at −1.", "Where Ag has a partly filled d or f shell, its levels are less sure, since its starting structures and spins come from semilocal functionals, and a hybrid too can misplace such a shell.", "The level (+1/−1) lies so near the conduction-band bottom that the charge −1 may not be stable."], "on DD-RSH-CAM": ["Our DFT code then relaxed the perfect cell and five of the defect's structures in DD-RSH-CAM, on the same lattice. The perfect cell's atoms moved by up to 0.01 Å, which gained 0.00 eV, and the defect's structures were given the same moves beforehand. The valence-band top and the gap of 2.38 eV are DD-RSH-CAM's by our DFT code for the crystal's own cell, whose atoms were relaxed likewise, but on a k-mesh and with its symmetry kept. That hardly changed the gap. DD-RSH-CAM's share of exact exchange falls from 100% at short range to 12% at long range, which is the inverse of the crystal's electronic permittivity, and is half way between at 0.4 Å.", "At each structure's end our DFT code searched for a lower electronic state, with the net spin free. The atoms were held in that search, so it can miss a state that is lower only once they have moved. At a charge of +3 the state that counts is that search's, with opposed moments and no net spin, and lies 0.03 eV below the state with no net spin from which the search began, which is part of its gain on relaxing.", "With r²SCAN, VASP also relaxed the states that are stable or nearly so in a larger supercell, of 96 atoms whose images lie 13.9 Å apart, and corrected them likewise. That changed their energies by −0.05 eV at +1, −0.02 eV at 0 and −0.06 eV at −1. DD-RSH-CAM wasn't run in that cell, and its energies at those charges are given the same changes. Any other charge takes the change of the nearest one that was repeated.", "As the Fermi level rises through the gap, the defect's charge goes from +1 to −1. (+1/−1) lies 2.28 eV above the valence-band top and 0.10 eV below the conduction-band bottom. It takes more than one electron at once, but there the charge 0 lies 0.05 eV higher by a hydrogen-like estimate, so near that a negative U isn't shown.", "Counting from the valence-band top, the study from r²SCAN's energies, in HSE06's gap of 2.3 eV, has (+1/−1) at 2.14 eV. That puts (+1/−1) 0.12 eV below HSE06's conduction-band bottom.", "At a charge of +1, it has 4 P at 2.59 Å, 2 Al at 2.90 to 2.93 Å and 4 In at 2.95 Å. At a charge of −1, it has 2 P at 2.34 to 2.38 Å and 1 In at 2.73 Å, and one In atom has moved 1.4 Å away from it.", "The defect's own relaxation in DD-RSH-CAM gained 0.04 eV at +3, 0.01 eV at +2, 0.01 eV at +1, 0.01 eV at 0 and 0.02 eV at −1.", "Where Ag has a partly filled d or f shell, its levels are less sure, since its starting structures and spins come from semilocal functionals, and a hybrid too can misplace such a shell.", "The level (+1/−1) lies so near the conduction-band bottom that the charge −1 may not be stable."]}, "run_times": ["HSE06 single point, with a search for lower states, in our DFT code (48 atoms): 178 s on 8 vCPUs (Intel Xeon).", "HSE06 relaxation, with a search for lower states, in our DFT code, 6 runs (48 to 49 atoms): 47 to 609 s each on 8 vCPUs (AMD EPYC, Intel Xeon).", "HSE06 band edges of the host in our DFT code, 2 runs (4 atoms): 12 to 17 s each on 16 vCPUs (Intel Xeon).", "HSE06 relaxation of the host's own cell in our DFT code (4 atoms): 10 s on 8 vCPUs (Intel Xeon).", "DD-RSH-CAM single point, with a search for lower states, in our DFT code (48 atoms): 170 s on 8 vCPUs (Intel Xeon).", "DD-RSH-CAM relaxation, with a search for lower states, in our DFT code, 6 runs (48 to 49 atoms): 112 to 2,178 s each on 8 vCPUs (AMD EPYC, Intel Xeon).", "DD-RSH-CAM band edges of the host in our DFT code, 2 runs (4 atoms): 14 to 15 s each on 16 vCPUs (Intel Xeon).", "DD-RSH-CAM relaxation of the host's own cell in our DFT code (4 atoms): 28 s on 8 vCPUs (Intel Xeon).", "HSE06 single point of a reference in our DFT code (1 atoms): 9 s on 8 vCPUs (AMD EPYC).", "r²SCAN single point, with a search for lower states, in our DFT code, 3 runs (48 to 49 atoms): 30 to 43 s each on 8 vCPUs (AMD EPYC, Intel Xeon).", "r²SCAN single point of a reference in our DFT code (1 atoms): 5 s on 8 vCPUs (AMD EPYC)."]}